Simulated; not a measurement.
{"formula": "Na3YU2Se6", "space_group": "C2/m", "property": "Bader charges", "method": {"name": "r²SCAN+rVV10, with Bader's analysis of the density", "program": "our DFT code", "known_error": "In our tests on over 100 crystals, our DFT code's and VASP's mean charges of an element differed by 0.01 e in the median, and by about 0.3 e at most, in perchlorates, where our DFT code's match a calculation with all the electrons."}, "notes": ["A Bader charge is not an oxidation state: in a salt it's usually smaller, and in an alloy it also counts how the atoms share the space.", "Our own script averages the atoms' charges, and gives any maximum of the density on a bond between two like atoms of a non-metal or metalloid to those atoms.", "The values leave out spin–orbit coupling.", "The remaining notes are on the crystal's structure and ground state.", "A partly filled 5f shell has several states in r²SCAN, and a calculation can end in one that is up to 0.1 eV per atom above the lowest, with another gap and another ranking of the magnetic orders.", "The ground state's moments on uranium are the spins alone, without the orbital moments that spin–orbit coupling brings. The real moments on uranium, and their order, may be quite different, or they may vanish.", "r²SCAN puts the filled 5f levels of uranium too high and the empty ones too low, so the real gap may be much wider than r²SCAN's.", "The ground state's band edges weren't searched for again with spin–orbit coupling, so its gap with that may be too wide. The ground state's two gaps alone don't show whether spin–orbit coupling has inverted the bands.", "With spin–orbit coupling a gap in r²SCAN+rVV10 is usually too narrow, unless the bands are inverted, so it needn't be nearer the real one than the gap without.", "r²SCAN+rVV10 can choose the wrong magnetic order, or give one to a crystal that really has none."], "values": {"mean_charges_e": {"Na": 0.86, "Y": 1.94, "U": 1.83, "Se": -1.36}, "mean_basin_volumes_Å3": {"Na": 9.6, "Y": 15.4, "U": 22.3, "Se": 37.5}}, "structure": {"cell": {"a": 7.256, "b": 12.567, "c": 7.292, "beta": 109.37}, "sites": [["Na", "2a", 0, 0, 0], ["Na", "4g", 0, 0.3328, 0], ["Y", "2d", 0, 0.5, 0.5], ["U", "4h", 0, 0.1667, 0.5], ["Se", "4i", 0.2521, 0, 0.7376], ["Se", "8j", 0.243, 0.3365, 0.7383]], "relaxed_in": "r²SCAN+rVV10", "starting_structure": "a calculated one from the Alexandria database"}, "ground_state": {"method": "r²SCAN+rVV10", "program": "our DFT code", "energy_above_hull_meV_per_atom": 6, "magnetic_order": "antiferromagnetic"}, "run_times": {"this_property": ["Our DFT code, r²SCAN+rVV10 single point with Bader charges, with its SCF unconverged (24 atoms, 144 k-points, spin-polarised): 16 min on 16 vCPUs (Intel Xeon).", "Our DFT code, r²SCAN+rVV10 single point with Bader charges (24 atoms, 144 k-points, spin-polarised): 10 min on 32 vCPUs (AMD EPYC).", "Together these used 9.6 vCPU-hours."]}}